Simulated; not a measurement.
{"formula": "AlSiP3", "space_group": "Pnma", "property": "relaxed structure and formation energy", "method": {"name": "r²SCAN", "program": "dft", "known_error": "On compounds other than oxides and halides in our tests, it missed measured formation enthalpies by 0.06 eV per atom and volumes by 1.6% on average. Its competing phases and elements may have used one too. Put on one zero, their energies agreed within 0.13 meV per atom in nine of ten, but about one magnetic run in fifty ended in another state."}, "notes": ["A learned potential took the relaxation's first steps, and DFT finished it. No distortion of lower symmetry was looked for, except any that an order of spins or orbitals brings, so the crystal may be unstable against one.", "The hull is built from a list of measured and predicted phases of these elements, in the same method. Most of those were relaxed by a learned potential and then loosely by DFT, which in a few left the potential's cell as it was.", "A label such as P1 counts that element's sites, in the structure's order.", "The formation energy is relative to fcc Al, diamond Si and black P (measured enthalpies usually start from red P or else from white P, which lies higher).", "Our list of phases has no other structure of this formula, so none was compared."], "caution": "Some of these results are doubtful; see the notes after them.", "structure": {"cell": {"a": 5.886, "b": 9.886, "c": 6.114}, "sites": [["Al", "4a", 0, 0, 0], ["Si", "4c", 0.0001, 0.25, 0.4378], ["P", "4c", 0.1136, 0.25, 0.0878], ["P", "8d", 0.1101, 0.0588, 0.6068]], "relaxed_in": "r²SCAN", "before_relaxation": {"source": "a measured one from the Crystallography Open Database", "space_group": "Pnma", "cell": {"a": 5.861, "b": 9.872, "c": 6.088}, "sites": [["Al", "4a", 0, 0, 0], ["Si", "4c", 0.0008, 0.25, 0.4384], ["P", "4c", 0.1124, 0.25, 0.0861], ["P", "8d", 0.111, 0.0586, 0.608]]}}, "values": {"formation_energy_eV_per_atom": -0.381, "energy_above_hull_meV_per_atom": 12, "cohesive_energy_eV_per_atom": 4.06, "band_gap_eV": 0.52, "gap_is_direct": false, "least_direct_gap_eV": 1.51, "density_g_per_cm3": 2.76, "volume_Å3_per_atom": 17.79, "magnetic_order": "none", "dimensions_of_bonding": 3, "is_polar": false, "nearest_neighbours_Å": {"P–P": 2.18, "Si–P": 2.24, "Al–P": 2.46}, "neighbours": {"Al": "6 P (2 at 2.46, 2 at 2.56 and 2 at 2.62 Å) [AlP₆ octahedron, angles 85 to 95°]", "Si": "4 P (1 at 2.24, 2 at 2.25 and 1 at 2.28 Å) [SiP₄ tetrahedron, angles 103 to 114°]", "P1": "2 Si at 2.24 and 2.28 Å (111° apart) and 2 Al at 2.62 Å", "P2": "1 P at 2.18 Å, 1 Si at 2.25 Å and 2 Al at 2.46 and 2.56 Å"}, "shortest_distances_of_other_pairs_Å": {"Al–Si": 3.64, "Si–Si": 3.73}, "lowest_mixture_of_other_formulas": [{"formula": "SiP2", "space_group": "Pbam", "share_of_atoms": 0.6, "formation_energy_eV_per_atom": -0.158, "structure_is_from": "the Materials Project"}, {"formula": "AlP", "space_group": "F-43m", "share_of_atoms": 0.4, "formation_energy_eV_per_atom": -0.746, "structure_is_from": "the Materials Project"}], "energy_above_that_mixture_meV_per_atom": 12}, "measured": ["Measured at an unlisted temperature: a = 5.861 Å, b = 9.872 Å and c = 6.088 Å (Journal of Solid State Chemistry 28, 13, 1979; COD 1540871). The relaxed volume is 1.0% larger. In the measured cell, the relaxed fractional coordinates put every atom within 0.02 Å of its measured place.", "Measured: volume 17.61 Å³/atom (diffraction)."], "notes_on_the_results": {"notes": ["With a gap as narrow as this crystal's, r²SCAN can put the wrong valley lowest, as it does in Ge.", "Through its 6 P, Al shares corners with 6 Al (Al–P–Al 116 to 142°) and 8 Si. Through its 4 P, Si shares corners with 8 Al and 2 Si (Si–P–Si 111°).", "The relaxed crystal is itself among the listed phases, one from the Materials Project, and the Materials Project or the COD lists a sample in its space group.", "No moments survive from a start with parallel spins.", "The band gap is indirect, from a point near k = (0, 0.4, 0) to the zone-boundary point k = (0.5, 0, 0.5). The least direct gap lies at a point near k = (0, 0.2, 0). Here k is in the reciprocal axes of the conventional cell.", "At its size, the gap in r²SCAN is typically 20 to 40% too narrow, by our tests, and can be under half the real one."]}, "run_times": {"relaxation_and_ground_state": ["r²SCAN single point, 2 runs (20 atoms): 10 s (120 k-points) and 28 s (36 k-points, spin-polarised) on 4 vCPUs (AMD EPYC).", "r²SCAN relaxation (20 atoms, 75 k-points, 5 steps): 18 s on 4 vCPUs (Intel Xeon 6975P-C).", "r²SCAN single point with band energies (20 atoms, 72 k-points, bands at 104 k-points): 3 s on one H100 GPU.", "r²SCAN single point with band energies, 2 runs (20 atoms, 72 k-points): 5 s (bands at 26 k-points) and 7 s (bands at 29 k-points) on 16 vCPUs (AMD EPYC).", "Together these used 6.9 vCPU-minutes and 3 s of an H100."]}}